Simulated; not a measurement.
{"formula": "Ga2ZrBr6", "space_group": "P2_1/c", "property": "refractive index and optical absorption", "method": {"name": "r²SCAN+rVV10 by independent particles, moved to HSE06's gap, without excitons, local fields, phonons or spin–orbit coupling", "program": "dft", "known_error": "In our tests on 54 crystals with direct gaps over 1.2 eV, it missed the refractive index measured below the gap by 3% on average, while Abbe numbers were about a quarter too high, and absorption near the edge was often only half the measured."}, "notes": ["The onsets share the error of HSE06's gap. In our tests on 31 oxides and halides of Zn, Cd, Ga, In, Ge, Sn or Sb, HSE06's gap was nearly always narrower than the measured one, by 0.55 eV on average.", "Coordinates of k are in the reciprocal axes of the conventional cell.", "The remaining notes are on the crystal's structure and ground state.", "The gap of a halide in r²SCAN+rVV10 is typically 25 to 35% too narrow, by our tests."], "caution": "The crystal's structure or ground state is in some doubt; see the notes after the results.", "structure": {"cell": {"a": 7.037, "b": 7.612, "c": 12.06, "beta": 122.66}, "sites": [["Ga", "4e", 0.3115, 0.1081, 0.7814], ["Zr", "2a", 0, 0, 0], ["Br", "4e", 0.1284, 0.0247, 0.2487], ["Br", "4e", 0.23, 0.7067, 0.055], ["Br", "4e", 0.3566, 0.1839, 0.0488]], "relaxed_in": "r²SCAN+rVV10", "starting_structure": "a calculated one from the Alexandria database"}, "values": {"refractive_index_at_long_wavelengths": 2.26, "electronic_permittivity": 5.11, "refractive_index_at_589_nm": 2.44, "refractive_index_at_589_nm_by_polarisation": {"along b": 2.39, "perpendicular to the ab plane": 2.42, "along a": 2.51}, "birefringence_at_long_wavelengths": 0.062, "birefringence_at_589_nm": 0.119, "abbe_number": 7.6, "onset_of_direct_absorption_at_1_per_μm_eV": 2.92, "onset_above_band_gap_eV": 0.12, "onset_of_direct_absorption_at_10_per_μm_eV": 3.05, "direct_absorption_at_589_nm_per_μm": 0, "efficiency_of_an_ideal_solar_cell_0.5_μm_thick_by_direct_absorption_percent": 5.6}, "ground_state": {"method": "r²SCAN+rVV10", "program": "dft", "energy_above_hull_meV_per_atom": 27, "magnetic_order": "none"}, "notes_on_the_results": {"notes": ["Every transition is moved up by 0.54 eV, which makes the least direct gap 2.83 eV, as in HSE06. The band gap in HSE06 is 2.81 eV, and without phonons nothing is absorbed between the two.", "The transition across r²SCAN+rVV10's least direct gap, at the zone-boundary point k = (0.5, 0, 0), is weak: its Kane energy 2|p|²/m is 0.14 eV, as a mean over polarisations. The first transition at that point whose mean Kane energy is 1 eV or more lies 1.54 eV higher.", "Some polarisation reaches 1 per μm at 2.89 eV, and at 2.97 eV all of them do, a spread of 0.08 eV. The first polarisation lies along b and the last at 57° from c, 90° apart.", "Up to 10 eV, the mean ε₂, smoothed by 0.1 eV, has peaks of 5.1 at 3.3 eV, 5.7 at 4.7 eV and 7.5 at 6.6 eV.", "Sunlight (AM1.5G) offers 3.0 mA/cm² above the band gap of 2.81 eV, of which a film 500 nm thick on a mirror, with no reflection at its front, absorbs 2.4. With only the radiative loss of a perfect absorber with that gap, a film's efficiency would be 5.6%.", "The remaining notes are on the crystal's structure and ground state.", "Learned potentials relaxed some other structures of this formula and put them higher, and DFT didn't calculate them, so one may still be lower."]}, "run_times": {"this_property": ["HSE06 single point with band energies (18 atoms, 24 k-points, bands at 5 k-points): 27 s on 32 vCPUs (Intel Xeon).", "r²SCAN+rVV10 single point with independent-particle optics (18 atoms, 36 k-points, 18-point k-mesh for the optics, 185 bands, k·p interpolation between the k-points): 29 s on 16 vCPUs (AMD EPYC).", "r²SCAN+rVV10 single point with independent-particle optics (18 atoms, 36 k-points, 1 k-point for the optics, 44 empty bands): 17 s on 16 vCPUs (Intel Xeon).", "Together these used 27 vCPU-minutes."]}}